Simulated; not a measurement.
{"material": "amorphous Si₅₆La₃₆Al₈ oxide", "nominal_atomic_percent": {"Al": 2.88, "La": 12.95, "O": 64.03, "Si": 20.14}, "how_its_cells_were_made": "The learned potential PET-MAD-S 1.6 cooled 6 melts of about 100 atoms (starting temperature 3800 to 4200 K) at 83 to 93 K/ps, with its pressure corrected to DFT's, to 45% of their starting temperature, and then to 300 K in a few ps. VASP, in r²SCAN+rVV10 without spin, then relaxed each glass's atoms and volume at 0 K. Springs kept the hot anions from pairing. So fast a quench leaves more disorder than a real glass has, and the composition may really crystallise or unmix.", "cell": "Number 3 of 6. One cell's values scatter about the glass's.", "atoms_in_the_cell": {"Al": 3, "La": 13, "O": 64, "Si": 20}, "structure": {"method": "A learned potential's quench, last relaxed in r²SCAN+rVV10 by our DFT code.", "cubic_cell_side_angstrom": 11.333, "positions_angstrom": {"Al": [[10.32, 8.94, 2.36], [11.29, 1.34, 3.14], [7.89, 8.22, 9.29]], "La": [[4.52, 7.12, 10.73], [4.29, 9.96, 8.23], [10.01, 1.95, 6.07], [0.32, 4.68, 8.19], [2.25, 10.3, 0.97], [2.08, 7.51, 5.86], [6.95, 10.83, 10.61], [2.1, 3.35, 4.58], [1.31, 3.12, 0.69], [6.57, 3.94, 5.38], [6.35, 0.6, 2.56], [5.95, 7.61, 5.74], [10.62, 5.24, 4.24]], "O": [[7.09, 2.73, 3.2], [0.45, 3.07, 3.09], [4.28, 4.93, 10.86], [2.06, 3.97, 9.76], [0.5, 0.94, 4.95], [8.69, 6.97, 8.45], [6.61, 6.91, 1.26], [10.05, 9.45, 4.02], [7.24, 5.82, 6.63], [8.78, 9.66, 8.76], [10.56, 0.57, 10.47], [6.13, 8.52, 9.35], [6.0, 9.84, 6.5], [10.56, 9.25, 6.68], [11.03, 5.66, 1.57], [4.17, 10.57, 2.64], [4.67, 5.4, 5.81], [9.08, 7.71, 2.1], [2.15, 5.86, 3.83], [1.35, 0.04, 2.94], [9.93, 5.49, 6.66], [10.5, 10.21, 1.18], [9.25, 3.92, 2.07], [10.52, 0.1, 7.95], [3.49, 0.52, 7.27], [5.6, 0.96, 5.47], [9.52, 1.54, 3.53], [11.04, 1.37, 1.38], [4.13, 2.37, 9.9], [6.09, 0.5, 8.58], [2.79, 1.26, 0.54], [10.61, 2.54, 8.41], [6.67, 5.95, 3.86], [5.4, 8.15, 3.27], [8.21, 8.31, 11.01], [2.18, 6.16, 1.13], [3.07, 1.02, 4.75], [4.08, 10.93, 10.45], [8.9, 3.72, 4.66], [6.28, 9.79, 1.34], [7.2, 10.62, 4.25], [11.18, 7.35, 4.97], [7.34, 2.75, 7.24], [4.11, 2.94, 6.17], [3.9, 8.54, 1.12], [7.9, 0.37, 6.62], [0.09, 9.23, 9.17], [2.56, 8.46, 9.9], [4.47, 5.96, 2.29], [0.45, 7.09, 10.73], [8.71, 7.71, 5.79], [8.44, 0.53, 0.83], [3.98, 8.02, 6.89], [4.34, 4.49, 8.35], [1.99, 9.84, 5.17], [8.71, 5.8, 0.29], [0.57, 8.16, 1.89], [5.59, 1.2, 0.41], [2.91, 3.89, 2.33], [10.6, 3.94, 11.01], [0.15, 3.66, 5.8], [2.28, 4.85, 6.68], [8.44, 1.23, 9.13], [1.1, 7.01, 8.13]], "Si": [[6.71, 11.02, 5.69], [5.87, 6.65, 2.7], [1.08, 7.95, 9.44], [8.2, 7.24, 0.86], [4.96, 9.28, 2.1], [2.94, 5.49, 2.45], [10.28, 9.82, 8.17], [3.69, 3.92, 9.76], [10.02, 0.33, 0.68], [4.17, 1.15, 10.97], [0.71, 6.84, 0.99], [10.07, 1.21, 9.09], [9.84, 4.76, 0.79], [3.83, 4.51, 6.84], [1.77, 11.27, 4.53], [4.08, 1.27, 6.04], [7.31, 1.3, 7.91], [8.69, 6.44, 6.94], [10.09, 8.51, 5.31], [8.68, 2.91, 3.23]]}}, "density": {"method": "The volume that VASP's r²SCAN+rVV10 gave after the learned potential's quench.", "known_error": "It was 4% from the measured density (root mean square) in 45 oxide glasses and dense films.", "g_per_cm3": 3.96}, "thermal_conductivity": {"method": "Calculated by the harmonic theory of Allen and Feldman, in r²SCAN+rVV10 without spin, by our plane-wave PAW DFT code. That relaxed the cell's atoms again at its volume, to 0.003 eV/Å, and found its force constants by perturbation theory, at 500 eV and Γ. They were interpolated to 4×4×4 wavevectors, with the long-ranged forces of the Born charges. A mode's diffusivity sums its couplings to the others by the heat flux, and we gave that sum's delta function a Gaussian's standard deviation of 1.3 meV, which is four spacings of the lower half of the modes. The modes have Bose–Einstein statistics, and the structure is frozen at every temperature. Anharmonicity, the long free paths of sound waves, any electrons' heat and a film's interfaces are left out.", "known_error": "It usually reads low, and it failed its check on films. For about 55 bulk oxide glasses at room temperature, it gave a median 0.8 of the measured value, and 0.65 to 1.1 for eight in ten. About a quarter of those were measured as diffusivities, which we multiplied by our own heat capacities. For 19 oxide and nitride films the median was 0.8 too, but that range was 0.5 to 1.6, and it predicted the changes between one laboratory's films no better than assuming none. In–Zn and In–Ga–Zn oxides read 0.45 to 0.75, and no oxide of Hf or Zr could be checked. Other temperatures are nearly unchecked, and the cold values can be much lower still, as Si₃N₄'s was at 100 K.", "at_300_k_w_per_m_k": 0.635, "along_x_y_and_z_at_300_k_w_per_m_k": [0.62, 0.62, 0.665], "by_temperature_w_per_m_k": {"100 K": 0.334, "150 K": 0.45, "200 K": 0.533, "250 K": 0.591, "300 K": 0.635, "400 K": 0.693, "500 K": 0.729, "600 K": 0.751}}, "dielectric_response": {"method": "Perturbation theory in r²SCAN+rVV10 by our DFT code, on a shifted 2×2×2 mesh, with the ions' part from the harmonic modes at Γ. One soft mode can dominate that part in a cell.", "known_error": "These weren't themselves checked against measurements. In 356 oxide cells both constants were a median 2% above those of a method in VASP, whose static constant erred by about 25% against measured oxides. That one was 1.6 to 1.8 times too high for five of nine films with much La or Zr, and only 0.4 to 0.6 of the four highest measured constants, those of Nb₂O₅, SrTa₂O₆, LaLuO₃ and a bismuth borate.", "electronic_dielectric_constant": 2.93, "static_dielectric_constant": 10.7, "mean_born_charges_e": {"Al": 2.7, "La": 3.93, "O": -1.93, "Si": 3.23}}, "run_times": ["r²SCAN+rVV10 relaxation, perturbation theory with a field and Allen–Feldman sums in our DFT code (100 atoms): 522 s on 16 vCPUs (AMD EPYC)."]}